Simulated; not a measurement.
{"series": "Permittivity and gap: rutile TiO₂, as a (111) film strained towards the lattice of IrO₂", "what_changes": "the share of the misfit", "about": "These values are gathered from the members' own records, and the series may have further members that aren't given here. A pair of members is compared in the methods that have both. The methods disagree on it if two put it in opposite orders, each by more than any stated margin, and it's otherwise too close to tell if one is within that margin. Signs are counted likewise. A percentage is null where the mean size is within the margin. Agreement between methods doesn't show that they're right.", "quantities": [{"quantity": "1000 over the static permittivity normal to the film", "methods_and_checks": ["DFT in VASP at 0 K, in small ordered cells, from structures that the learned potential PET-MAD proposed. Each functional has its own relaxations. A ferroelectric cell's permittivity is that of one frozen domain. So a dopant or strain that makes it more polar can lower it here, and yet raise it at room temperature, by bringing the Curie point nearer. No such permittivity has a check against measurements. Of the checks against measurements that bear on such cells, r²SCAN+rVV10 passed 1 and missed 3, as the members' records say. Undoped rutile TiO₂ is much too soft here. Its permittivity in r²SCAN+rVV10 is about 270 along a and 440 along c, against a measured 90 and 167 at room temperature, and 115 and 251 at 4 K (Samara and Peercy). So it probably turns polar too readily with strain or dopants. In PBEsol even the stress-free crystal distorts, by its vibration at (½, ½, ¼), which the real one doesn't."], "members": [{"member": "0%", "note": "Its own record lists a doubt.", "r²SCAN+rVV10": 2.8, "PBEsol": 1.7, "LDA": 3.7}, {"member": "25%", "note": "Its own record lists a doubt.", "r²SCAN+rVV10": 3.1, "PBEsol": 2.3, "LDA": 3.3}, {"member": "50%", "note": "Its own record lists a doubt.", "r²SCAN+rVV10": 3.8, "PBEsol": 2.7, "LDA": 3.7}, {"member": "100%", "note": "By formal charges, its ions' shifts give a polarisation in µC/cm² of 0 in r²SCAN+rVV10, 1.5 in PBEsol and 0.6 in the LDA. In the LDA a direction is too flat to resolve, so the value may be as low as 0. Its own record lists a doubt.", "r²SCAN+rVV10": 4.1, "PBEsol": 1.8, "LDA": 3.1}], "agreement": {"margin": 0.3, "all methods": {"on_each_member's_sign": {"agree": 4, "disagree": 0}, "on_each_pair's_order": {"agree": 1, "disagree": 3, "too_close_to_tell": 2}}, "PBEsol against r²SCAN+rVV10": {"on_each_member's_sign": {"agree": 4, "disagree": 0}, "on_each_pair's_order": {"agree": 2, "disagree": 1, "too_close_to_tell": 3}, "mean_difference": -1.32, "mean_absolute_difference_as_percent_of_the_mean_size": 38.4, "mean_absolute_difference_in_changes_between_members_as_percent_of_their_mean_size": 97.8}, "LDA against r²SCAN+rVV10": {"on_each_member's_sign": {"agree": 4, "disagree": 0}, "on_each_pair's_order": {"agree": 1, "disagree": 1, "too_close_to_tell": 4}, "mean_difference": 0.0, "mean_absolute_difference_as_percent_of_the_mean_size": 15.9, "mean_absolute_difference_in_changes_between_members_as_percent_of_their_mean_size": 130.4}}}, {"quantity": "1000 over the mean static permittivity", "methods_and_checks": ["DFT in VASP at 0 K, in small ordered cells, from structures that the learned potential PET-MAD proposed. Each functional has its own relaxations. A ferroelectric cell's permittivity is that of one frozen domain. So a dopant or strain that makes it more polar can lower it here, and yet raise it at room temperature, by bringing the Curie point nearer. No such permittivity has a check against measurements. Of the checks against measurements that bear on such cells, r²SCAN+rVV10 passed 1 and missed 3, as the members' records say. Undoped rutile TiO₂ is much too soft here. Its permittivity in r²SCAN+rVV10 is about 270 along a and 440 along c, against a measured 90 and 167 at room temperature, and 115 and 251 at 4 K (Samara and Peercy). So it probably turns polar too readily with strain or dopants. In PBEsol even the stress-free crystal distorts, by its vibration at (½, ½, ¼), which the real one doesn't."], "members": [{"member": "0%", "note": "Its own record lists a doubt.", "r²SCAN+rVV10": 3.1, "PBEsol": 2.1, "LDA": 4.1}, {"member": "25%", "note": "Its own record lists a doubt.", "r²SCAN+rVV10": 3.4, "PBEsol": 2.6, "LDA": 3.6}, {"member": "50%", "note": "Its own record lists a doubt.", "r²SCAN+rVV10": 3.9, "PBEsol": 3.1, "LDA": 3.6}, {"member": "100%", "note": "By formal charges, its ions' shifts give a polarisation in µC/cm² of 0 in r²SCAN+rVV10, 1.5 in PBEsol and 0.6 in the LDA. In the LDA a direction is too flat to resolve, so the value may be as low as 0. Its own record lists a doubt.", "r²SCAN+rVV10": 4.0, "PBEsol": 1.8, "LDA": 2.2}], "agreement": {"margin": 0.3, "all methods": {"on_each_member's_sign": {"agree": 4, "disagree": 0}, "on_each_pair's_order": {"agree": 0, "disagree": 4, "too_close_to_tell": 2}}, "PBEsol against r²SCAN+rVV10": {"on_each_member's_sign": {"agree": 4, "disagree": 0}, "on_each_pair's_order": {"agree": 2, "disagree": 1, "too_close_to_tell": 3}, "mean_difference": -1.2, "mean_absolute_difference_as_percent_of_the_mean_size": 33.3, "mean_absolute_difference_in_changes_between_members_as_percent_of_their_mean_size": 137.5}, "LDA against r²SCAN+rVV10": {"on_each_member's_sign": {"agree": 4, "disagree": 0}, "on_each_pair's_order": {"agree": 0, "disagree": 3, "too_close_to_tell": 3}, "mean_difference": -0.225, "mean_absolute_difference_as_percent_of_the_mean_size": 22.9, "mean_absolute_difference_in_changes_between_members_as_percent_of_their_mean_size": 278.1}}}, {"quantity": "the permittivity between fields of ±1 MV/cm normal to the film", "methods_and_checks": ["DFT in VASP at 0 K, in small ordered cells, from structures that the learned potential PET-MAD proposed. Each functional has its own relaxations. Of the checks against measurements that bear on such cells, r²SCAN+rVV10 passed none and missed 1, as the members' records say."], "members": [{"member": "0%", "note": "Its own record lists a doubt.", "r²SCAN+rVV10": 254.0, "PBEsol": 335.0, "LDA": 220.0}, {"member": "25%", "note": "Its own record lists a doubt.", "r²SCAN+rVV10": 266.0, "PBEsol": 342.0, "LDA": 230.0}, {"member": "50%", "note": "Its own record lists a doubt.", "r²SCAN+rVV10": 291.0, "PBEsol": 363.0, "LDA": 255.0}, {"member": "100%", "note": "Its own record lists a doubt.", "r²SCAN+rVV10": 208.0, "PBEsol": 246.0, "LDA": 214.0}], "agreement": {"margin": 7.6, "all methods": {"on_each_member's_sign": {"agree": 4, "disagree": 0}, "on_each_pair's_order": {"agree": 4, "disagree": 0, "too_close_to_tell": 2}}, "PBEsol against r²SCAN+rVV10": {"on_each_member's_sign": {"agree": 4, "disagree": 0}, "on_each_pair's_order": {"agree": 5, "disagree": 0, "too_close_to_tell": 1}, "mean_difference": 66.8, "mean_absolute_difference_as_percent_of_the_mean_size": 26.2, "mean_absolute_difference_in_changes_between_members_as_percent_of_their_mean_size": 51.0}, "LDA against r²SCAN+rVV10": {"on_each_member's_sign": {"agree": 4, "disagree": 0}, "on_each_pair's_order": {"agree": 5, "disagree": 0, "too_close_to_tell": 1}, "mean_difference": -25.0, "mean_absolute_difference_as_percent_of_the_mean_size": 11.0, "mean_absolute_difference_in_changes_between_members_as_percent_of_their_mean_size": 49.0}}}, {"quantity": "the gap, in eV", "methods_and_checks": ["DFT in VASP at 0 K, in small ordered cells, from structures that the learned potential PET-MAD proposed. Each functional has its own relaxations, but for the hybrids and any G₀W₀, which are on the r²SCAN+rVV10 structures. Of the checks against measurements that bear on such cells, HSE06 passed 1 and missed none, as the members' records say."], "members": [{"member": "0%", "note": "Its own record lists a doubt.", "r²SCAN+rVV10": 2.21, "PBEsol": 1.87, "LDA": 1.84, "HSE06": 3.4, "dielectric-dependent hybrid": 3.0}, {"member": "25%", "note": "Its own record lists a doubt.", "r²SCAN+rVV10": 2.21, "PBEsol": 1.87, "LDA": 1.83, "HSE06": 3.41, "dielectric-dependent hybrid": 3.01}, {"member": "50%", "note": "Its own record lists a doubt.", "r²SCAN+rVV10": 2.23, "PBEsol": 1.88, "LDA": 1.84, "HSE06": 3.43, "dielectric-dependent hybrid": 3.03}, {"member": "100%", "note": "Its own record lists a doubt.", "r²SCAN+rVV10": 2.26, "PBEsol": 1.92, "LDA": 1.87, "HSE06": 3.47, "dielectric-dependent hybrid": 3.1}], "agreement": {"margin": 0.02, "all methods": {"on_each_member's_sign": {"agree": 4, "disagree": 0}, "on_each_pair's_order": {"agree": 3, "disagree": 0, "too_close_to_tell": 3}}, "PBEsol against r²SCAN+rVV10": {"on_each_member's_sign": {"agree": 4, "disagree": 0}, "on_each_pair's_order": {"agree": 3, "disagree": 0, "too_close_to_tell": 3}, "mean_difference": -0.342, "mean_absolute_difference_as_percent_of_the_mean_size": 15.4, "mean_absolute_difference_in_changes_between_members_as_percent_of_their_mean_size": 17.6}, "LDA against r²SCAN+rVV10": {"on_each_member's_sign": {"agree": 4, "disagree": 0}, "on_each_pair's_order": {"agree": 3, "disagree": 0, "too_close_to_tell": 3}, "mean_difference": -0.382, "mean_absolute_difference_as_percent_of_the_mean_size": 17.2, "mean_absolute_difference_in_changes_between_members_as_percent_of_their_mean_size": 41.2}, "HSE06 against r²SCAN+rVV10": {"on_each_member's_sign": {"agree": 4, "disagree": 0}, "on_each_pair's_order": {"agree": 3, "disagree": 0, "too_close_to_tell": 3}, "mean_difference": 1.2, "mean_absolute_difference_as_percent_of_the_mean_size": 53.9, "mean_absolute_difference_in_changes_between_members_as_percent_of_their_mean_size": 35.3}, "dielectric-dependent hybrid against r²SCAN+rVV10": {"on_each_member's_sign": {"agree": 4, "disagree": 0}, "on_each_pair's_order": {"agree": 3, "disagree": 0, "too_close_to_tell": 3}, "mean_difference": 0.807, "mean_absolute_difference_as_percent_of_the_mean_size": 36.3, "mean_absolute_difference_in_changes_between_members_as_percent_of_their_mean_size": 88.2}}}]}